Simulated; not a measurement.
{"formula": "PdAu", "space_group": "C2/m", "property": "orbital make-up of the electronic states", "method": {"name": "r²SCAN, with Löwdin's projections of the states", "program": "our DFT code", "known_error": "In our tests on 61 crystals, our DFT code and VASP agreed within 0.05 eV on a centre and 1 point on a share nine times in ten, but another choice of orbitals often changes a share by 10 to 60% of itself, and typically moves a centre by 0.1 eV, or by 0.3 for an early metal's d and 0.7 for a metal's p."}, "notes": ["Our DFT code projects the states on free atoms' orbitals, made orthogonal by Löwdin's method, and our own script averages over energy, so counts and shares are approximate.", "A shell's centre is the mean energy of the middle 80% of its filled states, over all its element's atoms, and its marks are the means around their 10% and 90% points. Its count includes its share of the bonds, so a formally empty shell has one too.", "Energies are from the Fermi level, and states are counted down to −12 eV. A shell may have gaps between its marks, so its centre is a mean and needn't be a level. Weight in a distant band can pull a mark far out, and the centre too.", "Densities of states are of both spins, and are converged to about 5%, except beside narrow peaks and in dips. Those at the Fermi level are averaged over about 0.1 eV, so beside a steep edge they take in its tail.", "The rest of the states lies in shells that aren't named, such as most elements' outer s, or in no orbital, as between the atoms. Most metals' empty p shells aren't projected on, so their neighbours' counts and shares take in part of that weight.", "These states are calculated without spin–orbit coupling, which would split Au 5d."], "caution": "The crystal's structure or ground state is in some doubt; see the notes after the results.", "values": {"filled_shells": {"Pd 4d": {"electrons_per_atom": 9.4, "centre_eV": -2.0, "lower_mark_eV": -4.6, "upper_mark_eV": -0.4}, "Au 5d": {"electrons_per_atom": 9.7, "centre_eV": -3.91, "lower_mark_eV": -5.6, "upper_mark_eV": -1.3}}, "states_at_the_fermi_level_per_eV_per_atom": 0.53, "mean_states_per_eV_per_atom_in_ranges_from_the_fermi_level": {"−1.5 to 0 eV": 1.73, "−0.3 to 0 eV": 1.24, "0 to 0.3 eV": 0.33, "0 to 1.5 eV": 0.29}, "shares_at_the_fermi_level_percent": {"Pd 4d": 72, "Au 5d": 13, "the rest": 16}, "states_at_the_fermi_level_per_eV_per_atom_of_its_element": {"Pd 4d": 0.76, "Au 5d": 0.14}}, "structure": {"cell": {"a": 9.417, "b": 2.86, "c": 4.886, "beta": 100.32}, "sites": [["Pd", "4i", 0.1265, 0, 0.3736], ["Au", "4i", 0.3768, 0, 0.1324]], "relaxed_in": "r²SCAN", "starting_structure": "a calculated one from the Alexandria database"}, "ground_state": {"method": "r²SCAN", "program": "our DFT code", "energy_above_hull_meV_per_atom": 20, "magnetic_order": "none"}, "notes_on_the_results": {"notes": ["Within 1.5 eV of the Fermi level the density of states, per eV and atom and averaged over about 0.1 eV, is highest (2.23) at −0.45 eV. Within 1.5 eV of the Fermi level it is lowest (0.23) at the upper end of that range.", "The remaining notes are on the crystal's structure and ground state.", "The crystal lies 20 meV per atom above another structure of this formula, one from our own calculations in space group I4_1/amd."]}, "run_times": {"this_property": ["Our DFT code, r²SCAN single point with density of states (4 atoms, 1,352 k-points, 8,064-point k-mesh for the density of states): 22 s on 16 vCPUs (AMD EPYC)."]}}